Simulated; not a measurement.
{"formula": "PdSeS", "space_group": "P2_12_12_1", "property": "piezoelectric response", "method": {"name": "r²SCAN+rVV10, from the Berry phases and stresses of strained cells, the Born charges and the vibrations at Γ, at 0 K, with the response to a field in r²SCAN", "program": "dft", "known_error": "In our tests of r²SCAN on three crystals like wurtzite, d₃₃ was 2 to 20% from the measured one, and a soft crystal's coefficients, or those whose electrons' and atoms' parts largely cancel, can be much further off."}, "notes": ["The coefficients are the independent ones of one domain, in Voigt's notation, with x along a and y in the plane of a and b. e is for a held strain, and d for a free crystal. Both change sign in the inverted crystal."], "caution": "Some of these results are doubtful; see the notes after them.", "structure": {"cell": {"a": 5.621, "b": 5.73, "c": 7.647}, "sites": [["Pd", "4a", 0.0207, 0.0075, 0.4997], ["Se", "4a", 0.1239, 0.6139, 0.4061], ["S", "4a", 0.0933, 0.8838, 0.9177]], "relaxed_in": "r²SCAN+rVV10", "starting_structure": "a calculated one from the Materials Project"}, "values": {"largest_longitudinal_e_C_per_m2": 0.01, "largest_longitudinal_d_pC_per_N": 0.4, "largest_shear_d_pC_per_N": 1.0, "size_of_hydrostatic_d_pC_per_N": 0.0, "largest_longitudinal_g_mV_m_per_N": 3.1, "largest_thickness_coupling_k2_percent": 0.0, "largest_shear_thickness_coupling_k2_percent": 0.0, "largest_clamped_film_e31f_C_per_m2": 0.03, "largest_harvesting_figure_GPa": 0.01, "e_C_per_m2": {"e14": 0.0, "e25": -0.01, "e36": -0.03}, "d_pC_per_N": {"d14": -0.5, "d25": -1.0, "d36": -0.4}, "elastic_constants_GPa": {"C11": 168, "C12": 28.8, "C13": 31.0, "C22": 210, "C23": 23.6, "C33": 34.5, "C44": 5.0, "C55": 8.7, "C66": 57.7}}, "ground_state": {"method": "r²SCAN+rVV10", "program": "dft", "energy_above_hull_meV_per_atom": 14, "magnetic_order": "none"}, "notes_on_the_results": {"notes": ["Those differ slightly, which adds to the error of any difference between the runs, and can by itself fail a check.", "The longitudinal e is largest in size along (x, y, z) = (0.58, 0.58, 0.58), at −0.01 C/m². Of that, −0.03 comes from the electrons with the atoms held, and +0.02 from the atoms' shifts.", "A plate's most nearly longitudinal thickness vibration has a coupling k² of under 0.1%, however the plate is cut. A shear thickness vibration's k² is under 0.1% in any cut.", "In a film that its substrate holds in the plane, the transverse coefficient e₃₁,f, which is the charge on its faces for a stretch in the plane, is up to 0.03 C/m² in size, with the film's normal along (x, y, z) = (0.24, 0.21, 0.95). The harvesting figure e₃₁,f²/ε is under 0.1 GPa.", "In size, the largest longitudinal d is 0.4 pC/N, along (x, y, z) = (0.58, 0.58, 0.58). The largest voltage coefficient g of a plate with electrodes on its faces, which is d over the free crystal's permittivity, both along its normal, is 3.1 mV m/N, along (x, y, z) = (0.52, 0.52, 0.67). The largest shear coefficient of any cut is 1.0 pC/N in size, with the field along b, and the shear in the plane normal to the field. The crystal isn't polar, so an equal pressure on all sides gives no polarisation.", "No total e here reaches 0.1 C/m², and two programs' values can differ by 0.02 C/m², so e and the figures that follow from it are rough.", "The remaining notes are on the crystal's structure and ground state.", "In r²SCAN+rVV10, a gap as narrow as this crystal's is often half the real one, or less."]}, "run_times": {"this_property": ["r²SCAN+rVV10 finite-difference Γ-point phonons with their ground state (12 atoms, 96 k-points): 2.7 min on 16 vCPUs (Intel Xeon).", "r²SCAN DFPT permittivity and Born charges with their ground state (12 atoms, 96 k-points, further k-points of its own for the field's response): 70 s on 16 vCPUs (Intel Xeon).", "r²SCAN+rVV10 single point with Berry-phase polarisation, 5 runs (12 atoms, 384 k-points): 25 to 55 s each on 16 vCPUs (Intel Xeon), summing to 3.0 min.", "r²SCAN+rVV10 single point with Berry-phase polarisation, 2 runs (12 atoms, 384 k-points): 2.2 to 2.5 min each on 16 vCPUs (Intel Xeon).", "Together these used 3.1 vCPU-hours."]}}